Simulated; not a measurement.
{"formula": "C9H10N4O2S", "space_group": "P-1", "property": "band gap", "method": {"name": "HSE06, without phonons or spin–orbit coupling, but for the values that name the coupling", "program": "dft", "known_error": ""}, "notes": ["HSE06's band edges were sought on its k-mesh, at points where the ground state's bands lie at or near their edges, and where its own levels pointed to a narrower gap. So a place that symmetry doesn't fix is usually taken from those bands, and is only rough.", "Coordinates of k are in the reciprocal axes of the conventional cell."], "values": {"band_gap_eV": 2.1, "gap_type": "indirect, but nearly direct", "valence_top_at": "zone-boundary point k = (0, 0.5, 0.5)", "conduction_bottom_at": "near k = (0.25, 0.61, 0.34)", "least_direct_gap_eV": 2.12, "least_direct_gap_at": "zone-boundary point k = (0, 0.5, 0.5)", "band_gap_with_spin_orbit_eV": 2.1}, "structure": {"cell": {"a": 7.315, "b": 9.193, "c": 8.997, "alpha": 62.19, "beta": 73.93, "gamma": 68.46}, "sites": [["C", "2i", 0.1312, 0.2269, 0.4784], ["C", "2i", 0.1684, 0.1964, 0.9119], ["C", "2i", 0.1919, 0.4891, 0.8283], ["C", "2i", 0.2067, 0.0247, 0.0169], ["C", "2i", 0.229, 0.3069, 0.9435], ["C", "2i", 0.3063, 0.5942, 0.8287], ["C", "2i", 0.302, 0.9617, 0.1578], ["C", "2i", 0.3296, 0.2383, 0.0841], ["C", "2i", 0.3655, 0.0663, 0.1926], ["H", "2i", 0.0752, 0.8008, 0.612], ["H", "2i", 0.0951, 0.2459, 0.8019], ["H", "2i", 0.1671, 0.9386, 0.9891], ["H", "2i", 0.1843, 0.461, 0.3759], ["H", "2i", 0.3424, 0.6846, 0.7004], ["H", "2i", 0.2215, 0.6676, 0.9053], ["H", "2i", 0.3321, 0.2956, 0.5293], ["H", "2i", 0.3774, 0.32, 0.1123], ["H", "2i", 0.4419, 0.0148, 0.3014], ["H", "2i", 0.4457, 0.5128, 0.879], ["O", "2i", 0.2683, 0.6947, 0.2396], ["O", "2i", 0.4242, 0.7238, 0.3919], ["N", "2i", 0.0148, 0.7122, 0.62], ["N", "2i", 0.0577, 0.547, 0.7305], ["N", "2i", 0.2231, 0.3368, 0.4585], ["N", "2i", 0.3344, 0.7826, 0.2697], ["S", "2i", 0.1881, 0.0202, 0.617]], "relaxed_in": "r²SCAN+rVV10", "starting_structure": "a measured one from the Crystallography Open Database"}, "ground_state": {"method": "r²SCAN+rVV10", "program": "dft", "energy_above_hull_meV_per_atom": 324, "band_gap_eV": 1.41, "magnetic_order": "none"}, "notes_on_the_results": {"notes": ["At their nearest, the two edges' k-points lie 0.29 Å⁻¹ apart.", "Spin–orbit coupling doesn't change the gap in r²SCAN on this structure, and so is taken not to change HSE06's.", "The remaining notes are on the crystal's structure and ground state.", "Its volume ends 8% smaller than in the measured structure from which it began. The calculation leaves out thermal and zero-point expansion."]}, "run_times": {"this_property": ["HSE06 single point with band energies (52 atoms, 36 k-points, bands at 7 k-points): 32 s on 32 vCPUs (Intel Xeon).", "r²SCAN single point, 2 runs (52 atoms): 5 s (24 k-points) and 15 s (80 k-points) on 16 vCPUs (AMD EPYC).", "r²SCAN single point with band energies, 3 runs (52 atoms, 24 k-points): from 7 s (bands at 15 k-points) to 23 s (bands at 107 k-points) on 16 vCPUs (AMD EPYC), summing to 43 s.", "r²SCAN+SOC single point with band energies (52 atoms, 24 k-points, with a search for the band edges over many further k-points): 24 s on 16 vCPUs (AMD EPYC).", "Together these used 40 vCPU-minutes.", "Of these, the runs added for a study of the band edges with spin–orbit coupling (methods run: r²SCAN, r²SCAN+SOC) used 23 vCPU-minutes.", "A calculation may also rest on runs that weren't added for it."]}}